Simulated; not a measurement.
{"formula": "Y8C3Se4S", "space_group": "R-3m", "property": "orbital make-up of the electronic states", "method": {"name": "r²SCAN, with Löwdin's projections of the states", "program": "our DFT code", "known_error": "In our tests on 61 crystals, our DFT code and VASP agreed within 0.05 eV on a centre and 1 point on a share nine times in ten, but another choice of orbitals often changes a share by 10 to 60% of itself, and typically moves a centre by 0.1 eV, or by 0.3 for an early metal's d and 0.7 for a metal's p."}, "notes": ["Our DFT code projects the states on free atoms' orbitals, made orthogonal by Löwdin's method, and our own script averages over energy, so counts and shares are approximate.", "A shell's centre is the mean energy of the middle 80% of its filled states, over all its element's atoms, and its marks are the means around their 10% and 90% points. Its count includes its share of the bonds, so a formally empty shell has one too.", "Energies are from the Fermi level, and states are counted down to −17 eV. A shell may have gaps between its marks, so its centre is a mean and needn't be a level. Weight in a distant band can pull a mark far out, and the centre too.", "Densities of states are of both spins, and are converged to about 5%, except beside narrow peaks and in dips. Those at the Fermi level are averaged over about 0.1 eV, so beside a steep edge they take in its tail.", "The rest of the states lies in shells that aren't named, such as most elements' outer s, or in no orbital, as between the atoms. Most metals' empty p shells aren't projected on, so their neighbours' counts and shares take in part of that weight.", "The d shell of Y is wide enough to take in part of the neighbours' states, so its weight in the filled states and at the Fermi level can be too high.", "These states are calculated without spin–orbit coupling, which would split Se 4p."], "values": {"filled_shells": {"Y 4d": {"electrons_per_atom": 1.9, "centre_eV": null, "lower_mark_eV": null, "upper_mark_eV": -1.0}, "C 2p": {"electrons_per_atom": 3.4, "centre_eV": -2.04, "lower_mark_eV": -2.8, "upper_mark_eV": -1.6}, "Se 4p": {"electrons_per_atom": 4.7, "centre_eV": -4.28, "lower_mark_eV": -5.6, "upper_mark_eV": -2.8}, "S 3p": {"electrons_per_atom": 4.6, "centre_eV": -5.43, "lower_mark_eV": -6.1, "upper_mark_eV": -4.1}}, "states_at_the_fermi_level_per_eV_per_atom": 0.23, "mean_states_per_eV_per_atom_in_ranges_from_the_fermi_level": {"−1.5 to 0 eV": 0.11, "−0.3 to 0 eV": 0.2, "0 to 0.3 eV": 0.3, "0 to 1.5 eV": 0.3}, "shares_at_the_fermi_level_percent": {"Y 4d": 83, "Se 4p": 6, "C 2p": 6, "S 3p": 1, "the rest": 4}, "states_at_the_fermi_level_per_eV_per_atom_of_its_element": {"Y 4d": 0.37, "C 2p": 0.074, "Se 4p": 0.056, "S 3p": 0.028}}, "structure": {"cell": {"a": 7.654, "c": 19.651}, "sites": [["Y", "6c", 0, 0, 0.2354], ["Y", "18h", 0.1567, 0.8433, 0.0967], ["C", "9d", 0.5, 0, 0.5], ["Se", "3a", 0, 0, 0], ["Se", "9e", 0.5, 0, 0], ["S", "3b", 0, 0, 0.5]], "relaxed_in": "r²SCAN", "starting_structure": "a calculated one from the Alexandria database"}, "ground_state": {"method": "r²SCAN", "program": "our DFT code", "energy_above_hull_meV_per_atom": 3, "magnetic_order": "none"}, "notes_on_the_results": {"notes": ["Part of Y 4d lies far down, among the s bands, which pull its lower mark down to −10.3 eV, and can pull its centre too, which comes out at −3.62 eV, so neither is given as a value.", "Within 1.5 eV of the Fermi level the density of states, per eV and atom and averaged over about 0.1 eV, is highest (0.45) at the upper end of that range. Within 1.5 eV of the Fermi level it is lowest (0.013) at −1.05 eV."]}, "run_times": {"this_property": ["Our DFT code, r²SCAN single point with density of states (16 atoms, 6×6×6 k-mesh, 11×11×11 k-mesh for the density of states): 30 s on 16 vCPUs (AMD EPYC)."]}}